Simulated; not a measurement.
{"formula": "NaCrF6", "space_group": "Pnma", "property": "infrared spectrum", "method": {"name": "r²SCAN+U (U = 1 eV on Cr), from the harmonic vibrations at Γ and the Born charges, with those charges from Berry phases, and with the electronic permittivity in HSE06", "program": "dft", "known_error": "In our tests of r²SCAN on 200 measured infrared and Raman lines of 41 crystals, half of the frequencies were within 1.6% and nine in ten within 7%, soft ones worst, but no intensity was compared with a measurement; none of those tests was on a magnet."}, "notes": ["In our tests HSE06's electronic permittivity was 5% below the measured one in MnO, and 7 to 25% below PBEsol+U's in four oxides.", "By symmetry, the optical modes are 14Ag + 10B1g + 14B2g + 10B3g, seen in Raman spectra alone; 13B1u + 9B2u + 13B3u, seen in infrared spectra alone; and 10Au, seen in neither.", "Only a few kinds of bond are examined in naming a mode's motion, so it may also stretch others.", "The lines are at their harmonic, transverse frequencies. Stability away from Γ wasn't calculated. Intensities are areas, averaged over directions and for a mole of the formula as it's written. A relative one has the largest as 100, and is null where symmetry forbids the line. Brackets give the direction of the field that is absorbed. Only the main shares of the kinetic energy are given.", "The remaining notes are on the crystal's structure and ground state.", "In our tests on five chlorides and bromides, the gap in r²SCAN with a U was up to 1.5 eV too narrow. We have tested no fluoride, whose gap may be several eV too narrow.", "r²SCAN+U can choose the wrong magnetic order, or give one to a crystal that really has none."], "caution": "The crystal's structure or ground state is in some doubt; see the notes after the results.", "structure": {"cell": {"a": 9.417, "b": 5.836, "c": 7.603}, "sites": [["Na", "4c", 0.0028, 0.25, 0.1651], ["Cr", "4c", 0.23, 0.25, 0.6169], ["F", "4c", 0.1653, 0.25, 0.4003], ["F", "4c", 0.305, 0.25, 0.8217], ["F", "8d", 0.1072, 0.0339, 0.6749], ["F", "8d", 0.1419, 0.5365, 0.0494]], "relaxed_in": "r²SCAN+U (U = 1 eV on Cr)", "starting_structure": "a calculated one from the Materials Project"}, "values": {"infrared_active_lines": 35, "strongest_line_cm-1": 641, "its_intensity_km_per_mol": 643, "total_intensity_km_per_mol": 2455, "highest_polar_longitudinal_frequency_cm-1": 798, "lines": [{"frequency_cm-1": 45, "symmetry": "Au", "relative_intensity": null, "raman_active": false, "kinetic_energy": "F 93%", "motion": "turns CrF₆ groups"}, {"frequency_cm-1": 50, "symmetry": "B2u (∥ b)", "relative_intensity": 0, "raman_active": false, "kinetic_energy": "F 99%", "motion": "turns CrF₆ groups"}, {"frequency_cm-1": 50, "symmetry": "B1g", "relative_intensity": null, "raman_active": true, "kinetic_energy": "F 73%, Cr 21%", "motion": "shifts CrF₆ groups"}, {"frequency_cm-1": 55, "symmetry": "Ag", "relative_intensity": null, "raman_active": true, "kinetic_energy": "F 75%, Cr 24%", "motion": "shifts CrF₆ groups"}, {"frequency_cm-1": 57, "symmetry": "B3g", "relative_intensity": null, "raman_active": true, "kinetic_energy": "F 78%, Cr 22%", "motion": "shifts CrF₆ groups"}, {"frequency_cm-1": 63, "symmetry": "B3u (∥ a)", "relative_intensity": 0, "raman_active": false, "kinetic_energy": "F 86%", "motion": "turns CrF₆ groups"}, {"frequency_cm-1": 67, "symmetry": "B2g", "relative_intensity": null, "raman_active": true, "kinetic_energy": "F 75%, Cr 23%", "motion": "shifts CrF₆ groups"}, {"frequency_cm-1": 68, "symmetry": "B1g", "relative_intensity": null, "raman_active": true, "kinetic_energy": "F 85%", "motion": "turns CrF₆ groups"}, {"frequency_cm-1": 70, "symmetry": "B3g", "relative_intensity": null, "raman_active": true, "kinetic_energy": "F 99%", "motion": "turns CrF₆ groups"}, {"frequency_cm-1": 72, "symmetry": "Ag", "relative_intensity": null, "raman_active": true, "kinetic_energy": "F 56%, Cr 26%, Na 18%", "motion": "shifts CrF₆ groups"}, {"frequency_cm-1": 74, "symmetry": "B1u (∥ c)", "relative_intensity": 0, "raman_active": false, "kinetic_energy": "F 73%, Cr 26%", "motion": "shifts CrF₆ groups"}, {"frequency_cm-1": 75, "symmetry": "Au", "relative_intensity": null, "raman_active": false, "kinetic_energy": "F 96%", "motion": "turns CrF₆ groups"}, {"frequency_cm-1": 77, "symmetry": "B2g", "relative_intensity": null, "raman_active": true, "kinetic_energy": "F 65%, Na 19%, Cr 16%"}, {"frequency_cm-1": 79, "symmetry": "B1g", "relative_intensity": null, "raman_active": true, "kinetic_energy": "F 96%", "motion": "turns CrF₆ groups"}, {"frequency_cm-1": 80, "symmetry": "Ag", "relative_intensity": null, "raman_active": true, "kinetic_energy": "F 89%", "motion": "turns CrF₆ groups"}, {"frequency_cm-1": 90, "symmetry": "B2u (∥ b)", "relative_intensity": 2, "raman_active": false, "kinetic_energy": "F 92%", "motion": "turns CrF₆ groups"}, {"frequency_cm-1": 94, "symmetry": "Au", "relative_intensity": null, "raman_active": false, "kinetic_energy": "F 76%, Cr 23%", "motion": "shifts CrF₆ groups"}, {"frequency_cm-1": 97, "symmetry": "B1u (∥ c)", "relative_intensity": 0, "raman_active": false, "kinetic_energy": "F 94%", "motion": "turns CrF₆ groups"}, {"frequency_cm-1": 105, "symmetry": "B3g", "relative_intensity": null, "raman_active": true, "kinetic_energy": "F 95%", "motion": "turns CrF₆ groups"}, {"frequency_cm-1": 105, "symmetry": "B2g", "relative_intensity": null, "raman_active": true, "kinetic_energy": "F 74%, Cr 24%", "motion": "shifts CrF₆ groups"}, {"frequency_cm-1": 110, "symmetry": "B3u (∥ a)", "relative_intensity": 0, "raman_active": false, "kinetic_energy": "F 70%, Cr 29%", "motion": "shifts CrF₆ groups"}, {"frequency_cm-1": 148, "symmetry": "B2u (∥ b)", "relative_intensity": 6, "raman_active": false, "kinetic_energy": "F 94%", "motion": "bends CrF₆ groups"}, {"frequency_cm-1": 152, "symmetry": "B3g", "relative_intensity": null, "raman_active": true, "kinetic_energy": "F 88%", "motion": "bends CrF₆ groups"}, {"frequency_cm-1": 153, "symmetry": "B3u (∥ a)", "relative_intensity": 3, "raman_active": false, "kinetic_energy": "Na 95%"}, {"frequency_cm-1": 154, "symmetry": "Ag", "relative_intensity": null, "raman_active": true, "kinetic_energy": "Na 97%"}, {"frequency_cm-1": 154, "symmetry": "B1u (∥ c)", "relative_intensity": 14, "raman_active": false, "kinetic_energy": "Na 68%, F 31%"}, {"frequency_cm-1": 166, "symmetry": "B2g", "relative_intensity": null, "raman_active": true, "kinetic_energy": "Na 73%, F 25%"}, {"frequency_cm-1": 168, "symmetry": "Au", "relative_intensity": null, "raman_active": false, "kinetic_energy": "Na 54%, F 46%"}, {"frequency_cm-1": 172, "symmetry": "B3u (∥ a)", "relative_intensity": 17, "raman_active": false, "kinetic_energy": "Na 76%, F 24%"}, {"frequency_cm-1": 174, "symmetry": "B2u (∥ b)", "relative_intensity": 2, "raman_active": false, "kinetic_energy": "F 95%", "motion": "bends CrF₆ groups"}, {"frequency_cm-1": 176, "symmetry": "Au", "relative_intensity": null, "raman_active": false, "kinetic_energy": "F 100%", "motion": "bends CrF₆ groups"}, {"frequency_cm-1": 176, "symmetry": "Ag", "relative_intensity": null, "raman_active": true, "kinetic_energy": "Na 78%, F 21%"}, {"frequency_cm-1": 179, "symmetry": "B3g", "relative_intensity": null, "raman_active": true, "kinetic_energy": "F 91%", "motion": "bends CrF₆ groups"}, {"frequency_cm-1": 180, "symmetry": "B1g", "relative_intensity": null, "raman_active": true, "kinetic_energy": "F 79%, Na 21%", "motion": "bends CrF₆ groups"}, {"frequency_cm-1": 181, "symmetry": "B2g", "relative_intensity": null, "raman_active": true, "kinetic_energy": "Na 91%"}, {"frequency_cm-1": 189, "symmetry": "B1g", "relative_intensity": null, "raman_active": true, "kinetic_energy": "F 97%", "motion": "bends CrF₆ groups"}, {"frequency_cm-1": 189, "symmetry": "B1u (∥ c)", "relative_intensity": 0, "raman_active": false, "kinetic_energy": "F 49%, Na 47%"}, {"frequency_cm-1": 195, "symmetry": "Ag", "relative_intensity": null, "raman_active": true, "kinetic_energy": "F 97%", "motion": "bends CrF₆ groups"}, {"frequency_cm-1": 203, "symmetry": "B3g", "relative_intensity": null, "raman_active": true, "kinetic_energy": "Na 80%, F 20%"}, {"frequency_cm-1": 206, "symmetry": "B1g", "relative_intensity": null, "raman_active": true, "kinetic_energy": "Na 56%, F 43%"}, {"frequency_cm-1": 207, "symmetry": "Au", "relative_intensity": null, "raman_active": false, "kinetic_energy": "F 59%, Na 40%", "motion": "bends CrF₆ groups"}, {"frequency_cm-1": 208, "symmetry": "B2u (∥ b)", "relative_intensity": 8, "raman_active": false, "kinetic_energy": "Na 66%, F 32%"}, {"frequency_cm-1": 208, "symmetry": "B1u (∥ c)", "relative_intensity": 0, "raman_active": false, "kinetic_energy": "Na 63%, F 37%"}, {"frequency_cm-1": 208, "symmetry": "B3u (∥ a)", "relative_intensity": 0, "raman_active": false, "kinetic_energy": "F 96%", "motion": "bends CrF₆ groups"}, {"frequency_cm-1": 208, "symmetry": "B2g", "relative_intensity": null, "raman_active": true, "kinetic_energy": "F 89%", "motion": "bends CrF₆ groups"}, {"frequency_cm-1": 291, "symmetry": "B3u (∥ a)", "relative_intensity": 0, "raman_active": false, "kinetic_energy": "F 99%", "motion": "bends CrF₆ groups"}, {"frequency_cm-1": 294, "symmetry": "B2g", "relative_intensity": null, "raman_active": true, "kinetic_energy": "F 97%", "motion": "bends CrF₆ groups"}, {"frequency_cm-1": 295, "symmetry": "B1u (∥ c)", "relative_intensity": 0, "raman_active": false, "kinetic_energy": "F 92%", "motion": "bends CrF₆ groups"}, {"frequency_cm-1": 296, "symmetry": "Au", "relative_intensity": null, "raman_active": false, "kinetic_energy": "F 99%", "motion": "bends CrF₆ groups"}, {"frequency_cm-1": 296, "symmetry": "B1g", "relative_intensity": null, "raman_active": true, "kinetic_energy": "F 99%", "motion": "bends CrF₆ groups"}, {"frequency_cm-1": 296, "symmetry": "Ag", "relative_intensity": null, "raman_active": true, "kinetic_energy": "F 98%", "motion": "bends CrF₆ groups"}, {"frequency_cm-1": 304, "symmetry": "B1u (∥ c)", "relative_intensity": 8, "raman_active": false, "kinetic_energy": "F 81%, Cr 19%", "motion": "bends CrF₆ groups"}, {"frequency_cm-1": 308, "symmetry": "Ag", "relative_intensity": null, "raman_active": true, "kinetic_energy": "F 75%, Cr 24%", "motion": "bends CrF₆ groups"}, {"frequency_cm-1": 312, "symmetry": "B3g", "relative_intensity": null, "raman_active": true, "kinetic_energy": "F 98%", "motion": "bends CrF₆ groups"}, {"frequency_cm-1": 312, "symmetry": "B3u (∥ a)", "relative_intensity": 0, "raman_active": false, "kinetic_energy": "F 91%", "motion": "bends CrF₆ groups"}, {"frequency_cm-1": 313, "symmetry": "B2u (∥ b)", "relative_intensity": 0, "raman_active": false, "kinetic_energy": "F 97%", "motion": "bends CrF₆ groups"}, {"frequency_cm-1": 315, "symmetry": "B2g", "relative_intensity": null, "raman_active": true, "kinetic_energy": "F 95%", "motion": "bends CrF₆ groups"}, {"frequency_cm-1": 328, "symmetry": "B3u (∥ a)", "relative_intensity": 4, "raman_active": false, "kinetic_energy": "F 81%, Cr 19%", "motion": "bends CrF₆ groups"}, {"frequency_cm-1": 330, "symmetry": "B2u (∥ b)", "relative_intensity": 2, "raman_active": false, "kinetic_energy": "F 73%, Cr 25%", "motion": "bends CrF₆ groups"}, {"frequency_cm-1": 330, "symmetry": "B3g", "relative_intensity": null, "raman_active": true, "kinetic_energy": "F 73%, Cr 27%", "motion": "bends CrF₆ groups"}, {"frequency_cm-1": 332, "symmetry": "Ag", "relative_intensity": null, "raman_active": true, "kinetic_energy": "F 94%", "motion": "bends CrF₆ groups"}, {"frequency_cm-1": 334, "symmetry": "B2g", "relative_intensity": null, "raman_active": true, "kinetic_energy": "F 82%, Cr 17%", "motion": "bends CrF₆ groups"}, {"frequency_cm-1": 337, "symmetry": "Au", "relative_intensity": null, "raman_active": false, "kinetic_energy": "F 76%, Cr 24%", "motion": "bends CrF₆ groups"}, {"frequency_cm-1": 339, "symmetry": "B1u (∥ c)", "relative_intensity": 3, "raman_active": false, "kinetic_energy": "F 93%", "motion": "bends CrF₆ groups"}, {"frequency_cm-1": 345, "symmetry": "B1g", "relative_intensity": null, "raman_active": true, "kinetic_energy": "F 72%, Cr 24%", "motion": "bends CrF₆ groups"}, {"frequency_cm-1": 352, "symmetry": "B2g", "relative_intensity": null, "raman_active": true, "kinetic_energy": "F 78%, Cr 21%", "motion": "bends CrF₆ groups"}, {"frequency_cm-1": 352, "symmetry": "Ag", "relative_intensity": null, "raman_active": true, "kinetic_energy": "F 73%, Cr 24%", "motion": "bends CrF₆ groups"}, {"frequency_cm-1": 354, "symmetry": "B1u (∥ c)", "relative_intensity": 2, "raman_active": false, "kinetic_energy": "F 71%, Cr 28%", "motion": "bends CrF₆ groups"}, {"frequency_cm-1": 356, "symmetry": "B3u (∥ a)", "relative_intensity": 0, "raman_active": false, "kinetic_energy": "F 75%, Cr 22%", "motion": "bends CrF₆ groups"}, {"frequency_cm-1": 516, "symmetry": "Au", "relative_intensity": null, "raman_active": false, "kinetic_energy": "F 97%", "motion": "stretches Cr–F antisymmetrically"}, {"frequency_cm-1": 517, "symmetry": "B2u (∥ b)", "relative_intensity": 8, "raman_active": false, "kinetic_energy": "F 97%", "motion": "stretches Cr–F antisymmetrically"}, {"frequency_cm-1": 525, "symmetry": "B1g", "relative_intensity": null, "raman_active": true, "kinetic_energy": "F 99%", "motion": "stretches Cr–F antisymmetrically"}, {"frequency_cm-1": 526, "symmetry": "B1u (∥ c)", "relative_intensity": 0, "raman_active": false, "kinetic_energy": "F 96%", "motion": "stretches Cr–F antisymmetrically"}, {"frequency_cm-1": 532, "symmetry": "Ag", "relative_intensity": null, "raman_active": true, "kinetic_energy": "F 99%", "motion": "stretches Cr–F antisymmetrically"}, {"frequency_cm-1": 543, "symmetry": "B3g", "relative_intensity": null, "raman_active": true, "kinetic_energy": "F 98%", "motion": "stretches Cr–F antisymmetrically"}, {"frequency_cm-1": 545, "symmetry": "B3u (∥ a)", "relative_intensity": 9, "raman_active": false, "kinetic_energy": "F 97%", "motion": "stretches Cr–F antisymmetrically"}, {"frequency_cm-1": 545, "symmetry": "B2g", "relative_intensity": null, "raman_active": true, "kinetic_energy": "F 99%", "motion": "stretches Cr–F antisymmetrically"}, {"frequency_cm-1": 641, "symmetry": "B2u (∥ b)", "relative_intensity": 100, "raman_active": false, "kinetic_energy": "F 61%, Cr 39%", "motion": "stretches Cr–F antisymmetrically"}, {"frequency_cm-1": 643, "symmetry": "B3g", "relative_intensity": null, "raman_active": true, "kinetic_energy": "F 60%, Cr 40%", "motion": "stretches Cr–F antisymmetrically"}, {"frequency_cm-1": 647, "symmetry": "Ag", "relative_intensity": null, "raman_active": true, "kinetic_energy": "F 73%, Cr 27%", "motion": "stretches Cr–F"}, {"frequency_cm-1": 647, "symmetry": "B1u (∥ c)", "relative_intensity": 36, "raman_active": false, "kinetic_energy": "F 82%, Cr 18%", "motion": "stretches Cr–F"}, {"frequency_cm-1": 648, "symmetry": "Au", "relative_intensity": null, "raman_active": false, "kinetic_energy": "F 59%, Cr 41%", "motion": "stretches Cr–F antisymmetrically"}, {"frequency_cm-1": 658, "symmetry": "B3u (∥ a)", "relative_intensity": 24, "raman_active": false, "kinetic_energy": "F 84%, Cr 16%", "motion": "stretches Cr–F"}, {"frequency_cm-1": 659, "symmetry": "B2g", "relative_intensity": null, "raman_active": true, "kinetic_energy": "F 95%", "motion": "stretches Cr–F"}, {"frequency_cm-1": 670, "symmetry": "B3u (∥ a)", "relative_intensity": 62, "raman_active": false, "kinetic_energy": "F 74%, Cr 26%", "motion": "stretches Cr–F"}, {"frequency_cm-1": 673, "symmetry": "Ag", "relative_intensity": null, "raman_active": true, "kinetic_energy": "F 80%, Cr 20%", "motion": "stretches Cr–F"}, {"frequency_cm-1": 677, "symmetry": "B1u (∥ c)", "relative_intensity": 5, "raman_active": false, "kinetic_energy": "F 74%, Cr 26%", "motion": "stretches Cr–F"}, {"frequency_cm-1": 684, "symmetry": "B1g", "relative_intensity": null, "raman_active": true, "kinetic_energy": "F 57%, Cr 43%", "motion": "stretches Cr–F antisymmetrically"}, {"frequency_cm-1": 718, "symmetry": "Ag", "relative_intensity": null, "raman_active": true, "kinetic_energy": "F 67%, Cr 33%", "motion": "stretches Cr–F antisymmetrically"}, {"frequency_cm-1": 721, "symmetry": "B1u (∥ c)", "relative_intensity": 61, "raman_active": false, "kinetic_energy": "F 67%, Cr 33%", "motion": "stretches Cr–F antisymmetrically"}, {"frequency_cm-1": 732, "symmetry": "B2g", "relative_intensity": null, "raman_active": true, "kinetic_energy": "F 60%, Cr 40%", "motion": "stretches Cr–F antisymmetrically"}, {"frequency_cm-1": 760, "symmetry": "B3u (∥ a)", "relative_intensity": 3, "raman_active": false, "kinetic_energy": "F 60%, Cr 40%", "motion": "stretches Cr–F antisymmetrically"}, {"frequency_cm-1": 776, "symmetry": "B2g", "relative_intensity": null, "raman_active": true, "kinetic_energy": "F 59%, Cr 41%", "motion": "stretches Cr–F antisymmetrically"}]}, "ground_state": {"method": "r²SCAN+U", "program": "dft", "energy_above_hull_meV_per_atom": 0, "magnetic_order": "ferromagnetic", "kind_of_order_is_decided_in_this_method": false}, "notes_on_the_results": {"notes": ["The Born charges, as means over directions and each element's atoms, are 1.30 for Na, 4.31 for Cr and −0.93 for F. A line's dipole needn't follow from the mean Born charges, since their principal values run from −1.89 to −0.39 for F.", "The remaining notes are on the crystal's structure and ground state.", "The magnetic order is undecided, since the lowest states are too close to rank with confidence.", "The gap depends on the order: in r²SCAN+U and on the same k-points, another state, with opposed spins and no net moment, has a gap that is 0.13 eV wider."]}, "run_times": {"this_property": ["r²SCAN+U finite-difference Γ-point phonons with their ground state (32 atoms, 60 k-points, spin-polarised): 86 min on 16 vCPUs (Intel Xeon).", "r²SCAN+U single point with Berry-phase polarisation, 29 runs (32 atoms, 140 k-points, spin-polarised): 31 s to 6.6 min each on 16 vCPUs, summing to 82 min.", "HSE06 single point (32 atoms, 24 k-points, spin-polarised): 13 min on 16 vCPUs (Intel Xeon).", "HSE06 DFPT permittivity and Born charges with their ground state (32 atoms, 24 k-points, further k-points of its own for the field's response, spin-polarised): 21 min on 32 vCPUs (Intel Xeon).", "Together these used 60 vCPU-hours."]}}